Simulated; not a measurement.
{"formula": "GaCl2", "space_group": "Pnna", "property": "orbital make-up of the electronic states", "method": {"name": "r²SCAN+rVV10, with Löwdin's projections of the states", "program": "our DFT code", "known_error": "In our tests on 61 crystals, our DFT code and VASP agreed within 0.05 eV on a centre and 1 point on a share nine times in ten, but another choice of orbitals often changes a share by 10 to 60% of itself, and typically moves a centre by 0.1 eV, or by 0.3 for an early metal's d and 0.7 for a metal's p."}, "notes": ["Our DFT code projects the states on free atoms' orbitals, made orthogonal by Löwdin's method, and our own script averages over energy, so counts and shares are approximate.", "A shell's centre is the mean energy of the middle 80% of its filled states, over all its element's atoms, and its marks are the means around their 10% and 90% points. Its count includes its share of the bonds, so a formally empty shell has one too.", "Energies are from the valence-band top, and states are counted down to −17 eV. A shell may have gaps between its marks, so its centre is a mean and needn't be a level. Weight in a distant band can pull a mark far out, and the centre too.", "The shares of the highest filled and the lowest empty state are means over any states that are degenerate with them. Those within 0.3 eV can differ, since a flatter band nearby can outweigh that state.", "The rest of the states lies in shells that aren't named, such as most elements' outer s, or in no orbital, as between the atoms.", "The remaining notes are on the crystal's structure and ground state.", "A real form can lie above another if it is made at high pressure or temperature. DFT can also misrank two forms, as r²SCAN puts rutile above anatase, and hcp Co above bcc.", "The gap of a halide in r²SCAN+rVV10 is typically 25 to 35% too narrow, by our tests."], "caution": "The crystal's structure or ground state is in some doubt; see the notes after the results.", "structure": {"cell": {"a": 7.139, "b": 9.377, "c": 9.414}, "sites": [["Ga", "4c", 0.25, 0, 0.1818], ["Ga", "4d", 0.6697, 0.25, 0.25], ["Cl", "8e", 0.0066, 0.046, 0.3155], ["Cl", "8e", 0.1643, 0.6814, 0.4489]], "relaxed_in": "r²SCAN+rVV10", "starting_structure": "a measured one from the Crystallography Open Database"}, "values": {"filled_shells": {"Ga 4s": {"electrons_per_atom": 1.4, "centre_eV": -3.41, "lower_mark_eV": -10.6, "upper_mark_eV": -0.2}, "Ga 4p": {"electrons_per_atom": 1.1, "centre_eV": null, "lower_mark_eV": null, "upper_mark_eV": -2.1}, "Cl 3p": {"electrons_per_atom": 5.4, "centre_eV": -2.27, "lower_mark_eV": -4.4, "upper_mark_eV": -1.1}}, "shares_within_0.3_eV_of_the_valence_band_top_percent": {"Cl 3p": 51, "Ga 4s": 46, "Ga 4p": 1, "the rest": 1}, "shares_within_0.3_eV_of_the_conduction_band_bottom_percent": {"Ga 4p": 34, "Ga 4s": 32, "Cl 3p": 22, "the rest": 13}, "shares_of_the_highest_filled_state_percent": {"Ga 4s": 50, "Cl 3p": 47, "Ga 4p": 1, "the rest": 2}, "shares_of_the_lowest_empty_state_percent": {"Ga 4s": 34, "Ga 4p": 30, "Cl 3p": 22, "the rest": 13}}, "ground_state": {"method": "r²SCAN+rVV10", "program": "our DFT code", "energy_above_hull_meV_per_atom": 30, "magnetic_order": "none"}, "notes_on_the_results": {"notes": ["Part of Ga 4p lies far down, among the s bands, which pull its lower mark down to −15.3 eV, and can pull its centre too, which comes out at −6.65 eV, so neither is given as a value.", "The remaining notes are on the crystal's structure and ground state.", "Its volume ends 6% smaller than in the measured structure from which it began, which is beyond the usual error.", "The crystal lies 30 meV per atom above another structure of this formula, one built by analogy with a form of GaBrCl, in space group C2/m."]}, "run_times": {"this_property": ["Our DFT code, r²SCAN+rVV10 single point with density of states (24 atoms, 36 k-points, 288-point k-mesh for the density of states): 60 s on 16 vCPUs (AMD EPYC)."]}}